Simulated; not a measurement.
{"formula": "NaNdTiO4", "space_group": "P4/nmm", "property": "point defect", "of": {"defect": "Na on Nd's site"}, "method": {"name": "HSE06 supercell at one k-point, with the atoms held where r²SCAN left them after a search in PBEsol, and corrected for its size", "program": "VASP 6.6.1, with our DFT code for the band gap and the permittivities, and pydefect 0.10.1 for the correction", "known_error": "This sort of defect wasn't checked systematically, but donors' levels deeper than 0.1 eV were 0.3 eV from measured ones on average, and anion vacancies' 0.5 eV; it binds localised holes less deeply than our study in r²SCAN, by up to 2 eV in the widest gaps."}, "notes": ["Charges from +2 to −2 were calculated, in a supercell of 112 atoms whose images lie 10.5 Å apart. There, at one mean-value k-point, away from Γ, VASP relaxed 19 defect structures with PBEsol, and then, with r²SCAN, the best at each charge that the defect held. A relaxation stops, often at its first step in the second functional, once it is predicted to gain under 4 meV more in the first or 8 meV in the second, and that gain is counted. One that runs out of steps may have up to 50 meV left. The size correction (after Kumagai and Oba) uses a static permittivity of 11 to 29 by axis.", "This Na has no valence electron left to give once the defect's charge is −2, so at 0 the further holes are on the host's atoms. Only the nearest neighbours are listed, so longer bonds may be left out.", "In such a compound of Ti, HSE06's gap may be too wide as well as too narrow, and the levels' depths err with it.", "The remaining notes are on the crystal's structure and ground state.", "Nd is calculated as trivalent, with its 4f electrons held in the core, so their moment and levels are left out. Its PAW file is pslibrary's, regenerated with an added f projector that was set by agreement with VASP.", "The gap in r²SCAN is usually too narrow, but the 4f levels that are left out, above all Pr's and Tb's, can really lie inside a wide gap, and make the real one narrower still."], "caution": "Some of these results are doubtful; see the notes after them.", "structure": {"origin_choice": 2, "cell": {"a": 3.722, "c": 13.024}, "sites": [["Na", "2c", 0.25, 0.25, 0.0825], ["Nd", "2c", 0.25, 0.25, 0.3912], ["Ti", "2c", 0.25, 0.25, 0.773], ["O", "2c", 0.25, 0.25, 0.5704], ["O", "2c", 0.25, 0.25, 0.9071], ["O", "4f", 0.75, 0.25, 0.2645]], "relaxed_in": "r²SCAN", "starting_structure": "a calculated one from the Materials Project"}, "values": {"host_band_gap_eV": 4.28, "stable_charges": [0, -1, -2], "transition_levels": [{"charges": "0/-1", "above_valence_band_eV": 0.79, "below_conduction_band_eV": 3.49}, {"charges": "-1/-2", "above_valence_band_eV": 1.11, "below_conduction_band_eV": 3.18}]}, "ground_state": {"method": "r²SCAN", "program": "our DFT code", "energy_above_hull_meV_per_atom": 0, "magnetic_order_without_4f_moments": "none"}, "notes_on_the_results": {"notes": ["The perfect crystal gains by a distortion that a defect or a carrier set off in another calculation, so it is probably unstable at 0 K, and these numbers are for the undistorted form.", "VASP then ran HSE06 on four of the defect's structures and on the perfect cell, with the atoms held. Those are the states that were stable in r²SCAN or might become so, and the hybrid hasn't tested any other charge. The valence-band top is the perfect cell's highest level, moved by r²SCAN's step from its k-point to the true top, and the gap of 4.3 eV is HSE06's by our DFT code. The 4f electrons of Nd are held in the core, so any band edge, level or trapping that they would bring is left out.", "As the Fermi level rises through the gap, the defect's charge goes from 0 to −1, then −2. (0/−1) lies 0.79 eV above the valence-band top and 3.49 eV below the conduction-band bottom. (−1/−2) lies 1.11 eV above the valence-band top and 3.18 eV below the conduction-band bottom. No positive state was found to be stable in the gap.", "Counting from the valence-band top, the study from r²SCAN's energies, in the same gap, has (0/−1) unsettled at 0.25 eV; (−1/−2) at 1.30 eV. That study's energy at a charge of −1 isn't plain r²SCAN's, whose self-interaction tends to spread a carrier. The trapped hole's energy is taken from its orbital, as calculated in the same structure without that carrier.", "At a charge of −2, it has 9 O at 2.48 to 2.97 Å, where Nd had 9 O at 2.33 to 2.68 Å. At a charge of −1, with one unpaired electron and 80% of the atoms' spin on one O, it has 7 O at 2.41 to 2.83 Å, where Nd had 9 O at 2.33 to 2.68 Å (of which 2 O are now 2.96 Å away). At a charge of 0, it has 6 O at 2.34 to 2.84 Å, where Nd had 9 O at 2.33 to 2.68 Å (of which 3 O are now 2.99 Å away), and 2 O atoms have moved 0.6 to 0.8 Å off their sites, and two O have formed a bond of 1.52 Å.", "At a charge of 0, HSE06 leaves a force of 1.2 eV/Å, net of any in the perfect cell, on an atom, so that state might gain up to some tenths of an eV by relaxing. With self-interaction taken out, the study in r²SCAN traps a hole 1.30 eV from the valence-band top, at a charge of −1. Methods can differ by half an eV or more on such a carrier, even on one structure."]}, "run_times": {"this_property": ["Our DFT code, r²SCAN single point (14 atoms, 50 k-points): 7 s on 4 vCPUs (AMD EPYC).", "Our DFT code, HSE06 single point with band energies (14 atoms, 36 k-points, bands at 1 k-point): 48 s on 16 vCPUs (AMD EPYC).", "Our DFT code, r²SCAN single point with band energies (14 atoms, 128 k-points, bands at 4 k-points): 8 s on 4 vCPUs (AMD EPYC).", "Our DFT code, r²SCAN DFPT Γ-point phonons, permittivity and Born charges with their ground state (14 atoms, 50 k-points, 144-point k-mesh for the field's response in a reduced basis, 288-point k-mesh for the sum of the electric susceptibility): 3.0 min on 16 vCPUs (AMD EPYC).", "pydefect, finite-size charge corrections, 35 runs: 2 to 11 s each on 4 vCPUs, summing to 2.8 min.", "Its runs, timed or not, include those on the perfect crystal, and the semilocal search for the defect's structures."]}}